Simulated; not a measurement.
{"formula": "Ta4CTe5", "space_group": "C2/m", "property": "optical response and colour of a metal", "method": {"name": "r²SCAN", "program": "dft", "known_error": "In our tests on 21 metals, its reflectance near 633 nm missed the measured one by 4 percentage points in the median, but by 19 to 28 in copper, TiN and AuAl₂, and in an earlier test by 38 in VN."}, "notes": ["The spectrum is that of independent particles, without local fields or spin–orbit coupling. The free electrons' damping isn't calculated, but taken as 0.1 eV. The transitions between bands are smeared by 0.1 eV, and their lifetimes, which would smooth peaks and dips, are left out.", "A reflectance is a flat surface's at normal incidence, and the colour is that of its mirror reflection in daylight. They and ε are means over polarisations. The film is free-standing and has that mean ε, and the sunlight is AM1.5G. The sphere is far smaller than the wavelength, and a value for a range is a mean over photon energy. The dip is the lowest clear local minimum from 390 to 750 nm, and its place is only rough.", "The lowest plasmon is taken as the first energy at which ε₁ rises through zero with an ε₂ under 2, or under 5 if that zero is sharp. The strongest peak of energy loss can lie far higher. Over 8 eV ε₁ often grazes zero, so the plasmon can be many eV wide, and another zero could have counted. Its energy hasn't been tested against measurement."], "structure": {"cell": {"a": 17.41, "b": 3.616, "c": 7.657, "beta": 103.08}, "sites": [["Ta", "4i", 0.1226, 0, 0.063], ["Ta", "4i", 0.4982, 0, 0.1838], ["C", "2a", 0, 0, 0], ["Te", "2c", 0, 0, 0.5], ["Te", "4i", 0.3339, 0, 0.1713], ["Te", "4i", 0.3405, 0, 0.6578]], "relaxed_in": "r²SCAN", "starting_structure": "a calculated one from the Alexandria database"}, "values": {"unscreened_plasma_energy_of_free_electrons_eV": 2.11, "least_unscreened_plasma_energy_over_polarisations_eV": 1.6, "polarisation_of_plasmon_and_onset": "in the direction in which the crystal conducts best", "lowest_plasmon_eV": 19.21, "interband_onset_eV": null, "reflectance_percent": {"450 nm": 37, "550 nm": 42, "633 nm": 41, "650 nm": 41}, "permittivity_at_633_nm": {"ε1": 7.9, "ε2": 12}, "dip_in_reflectance": {"wavelength_nm": 450, "reflectance_percent": 37}, "interband_ε2": {"0.5 eV": 32, "0.75 eV": 24, "1 eV": 16, "1.25 eV": 15, "1.5 eV": 14, "2 eV": 12, "3 eV": 12, "5 eV": 9.7}, "colour_CIELAB": {"L*": 70, "a*": -2, "b*": 5, "C*": 5}, "sunlight_absorbed_by_an_opaque_piece_percent": 56, "daylight_through_a_10_nm_film_percent": 34, "width_of_hyperbolic_range_eV": 0.0, "absorption_of_a_small_sphere_in_water_um2_per_um3": {"400 to 700 nm": 13, "700 to 1350 nm": 6.1}, "mean_interband_ε2_from_800_to_2500_nm": 19}, "ground_state": {"method": "r²SCAN", "program": "dft", "energy_above_hull_meV_per_atom": 60, "magnetic_order": "none"}, "notes_on_the_results": {"notes": ["The free electrons' plasma energy is 2.11 eV (2.6 along b, 2.0 along c and 1.6 perpendicular to the bc plane). The plasmon is given for light polarised in the direction in which the crystal conducts best. That polarisation's ε₁ first rises through zero at 1.03 eV, but with an ε₂ of 14 that is too damped to count as a plasmon. The lowest zero that is sharp, or has little loss, is the plasmon at 19.21 eV.", "Up to 8 eV, the mean ε₂ of the transitions between bands has a local peak of 13 at 4.0 eV. For light polarised in the direction in which the crystal conducts best, the ε₂ of the transitions between bands is already over 1 at 0.3 eV, the lowest energy that is looked at, so no onset is given. A clear window, in which it stays under 1 just above the plasmon, is looked for only where the plasmon lies under 5 eV.", "At 633 nm, by axis, ε is 4.0 + 10i along b, 6.9 + 17i at 6° from c and 13 + 10i nearly perpendicular to the bc plane. Depending on the polarisation, the reflectance runs from 37 to 47%, a contrast of 10 points.", "The absorption of a small sphere of it in water has no strong, clear peak between 0.5 and 5 eV, but rises to 45 μm² per μm³ by 5 eV. The sphere's plasmon needs ε₁ near −3.5 and a small ε₂.", "From 4.05 eV to 7.09 eV, ε₁ is negative for one polarisation and positive for another, and that is the widest of several such stretches. But to count as hyperbolic it has to be larger in size than ε₂ in both, and no such range is 0.05 eV wide. Within that stretch it comes nearest at 6.47 eV, where ε is −1.7 + 7.2i along b and 1.9 + 7.8i at 5° from c."]}, "run_times": {"this_property": ["r²SCAN single point with independent-particle optics (10 atoms, 288 k-points, 144-point k-mesh for the optics, 155 bands, k·p interpolation between the k-points): 37 s on 16 vCPUs (AMD EPYC)."]}}